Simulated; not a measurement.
{"formula": "K4Ag3F10", "space_group": "I4/mmm", "property": "orbital make-up of the electronic states", "method": {"name": "r²SCAN, with Löwdin's projections of the states", "program": "our DFT code", "known_error": "In our tests on 61 crystals, our DFT code and VASP agreed within 0.05 eV on a centre and 1 point on a share nine times in ten, but another choice of orbitals often changes a share by 10 to 60% of itself, and typically moves a centre by 0.1 eV, or by 0.3 for an early metal's d and 0.7 for a metal's p."}, "notes": ["Our DFT code projects the states on free atoms' orbitals, made orthogonal by Löwdin's method, and our own script averages over energy, so counts and shares are approximate.", "A shell's centre is the mean energy of the middle 80% of its filled states, over all its element's atoms, and its marks are the means around their 10% and 90% points. Its count includes its share of the bonds, so a formally empty shell has one too.", "What a shell has below the lowest energy that is counted, as in the 2s bands of N, O and F, is left out, so its count can be short.", "Energies are from the Fermi level, and states are counted down to −12 eV, or −17 for K 3p. A shell may have gaps between its marks, so its centre is a mean and needn't be a level. Weight in a distant band can pull a mark far out, and the centre too.", "Densities of states are of both spins, and are converged to about 5%, except beside narrow peaks and in dips. Those at the Fermi level are averaged over about 0.1 eV, so beside a steep edge they take in its tail.", "The empty d shell of K isn't projected on, though those of Ca, Sr and Ba are. So the other atoms' figures take in part of that weight, and can read up to about a fifth higher than they would beside one of those three.", "The rest of the states lies in shells that aren't named, such as most elements' outer s, or in no orbital, as between the atoms. Most metals' empty p shells aren't projected on, so their neighbours' counts and shares take in part of that weight.", "The remaining notes are on the crystal's structure and ground state.", "Without a U, r²SCAN can turn an insulating oxide or halide with moments into a metal.", "r²SCAN can give a metal moments that are too large, or that the real one lacks, and can choose the wrong order."], "caution": "The crystal's structure or ground state is in some doubt; see the notes after the results.", "values": {"filled_shells": {"K 3p": {"electrons_per_atom": 6.0, "centre_eV": -12.39, "lower_mark_eV": -12.6, "upper_mark_eV": -12.2}, "Ag 4d": {"electrons_per_atom": 9.3, "centre_eV": -2.97, "lower_mark_eV": -5.6, "upper_mark_eV": -1.1}, "F 2p": {"electrons_per_atom": 5.7, "centre_eV": -3.8, "lower_mark_eV": -5.7, "upper_mark_eV": -2.0}}, "states_at_the_fermi_level_per_eV_per_atom": 0.24, "mean_states_per_eV_per_atom_in_ranges_from_the_fermi_level": {"−1.5 to 0 eV": 0.25, "−0.3 to 0 eV": 0.25, "0 to 0.3 eV": 0.24, "0 to 1.5 eV": 0.12}, "shares_at_the_fermi_level_percent": {"Ag 4d": 57, "F 2p": 41, "the rest": 2}, "states_at_the_fermi_level_per_eV_per_atom_of_its_element": {"Ag 4d": 0.76, "F 2p": 0.16}}, "structure": {"cell": {"a": 4.332, "c": 30.178}, "sites": [["K", "4e", 0, 0, 0.2984], ["K", "4e", 0, 0, 0.4305], ["Ag", "2a", 0, 0, 0], ["Ag", "4e", 0, 0, 0.1423], ["F", "4c", 0, 0.5, 0], ["F", "4e", 0, 0, 0.0711], ["F", "4e", 0, 0, 0.214], ["F", "8g", 0, 0.5, 0.1401]], "relaxed_in": "r²SCAN", "starting_structure": "a calculated one from the Alexandria database"}, "ground_state": {"method": "r²SCAN", "program": "our DFT code", "energy_above_hull_meV_per_atom": 13, "magnetic_order": "ferrimagnetic", "kind_of_order_is_decided_in_this_method": false}, "notes_on_the_results": {"notes": ["Within 1.5 eV of the Fermi level the density of states, per eV and atom and averaged over about 0.1 eV, is highest (0.30) at −0.45 eV. Within 1.5 eV of the Fermi level it is lowest (0.000) at the upper end of that range.", "The remaining notes are on the crystal's structure and ground state.", "The magnetic order is undecided, since the lowest states are too close to rank with confidence."]}, "run_times": {"this_property": ["Our DFT code, r²SCAN single point with density of states, 2 runs (17 atoms, 15×15×15 k-mesh for the density of states, spin-polarised): 2.5 min (8×8×8 k-mesh) and 3.4 min (13×13×13 k-mesh) on 16 vCPUs (Intel Xeon)."]}}